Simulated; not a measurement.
{"subject": "Diffusion of one Fe adatom at a B step (with a triangular microfacet) of fcc Co(111)", "series": ["Adatoms at a B step (with a triangular microfacet) of fcc Co(111), in which the adatom changes", "Fe adatoms at a B step (with a triangular microfacet) of metals' close-packed faces, in which the substrate's metal changes"], "substrate": "The cell has Co₉₆ and one adatom, in 10.06 × 11.80 Å at 90°, and is 24.5 Å high. It was cut from the fcc crystal (a = 3.557 Å in RPBE), with close-packed rows along x, and its lowest 48 atoms are held. The slab is the vicinal (3 3 2) face, whose straight steps have no kinks and lie only five or six rows apart. In RPBE the slab's moments of over 0.3 μB are all parallel. The clean slab was relaxed in each semilocal method, also from one random shake, which found nothing lower by over 0.02 eV. No other reconstruction was tried, whatever the real face does.", "method": {"RPBE": "Plane-wave PAW in the DFT code, with a cutoff of 420 eV (the middle of a smooth one), 3 × 3 k-points centred on Γ, Gaussian smearing of 0.15 eV extrapolated to zero, and a dipole correction. Spin is collinear, with a free moment. Each site and saddle is converged to 0.03 eV/Å on DFT's own forces, and each saddle's DFT curvature along its path is negative or nearly zero, unless a doubt says otherwise. Forces had an SCF tolerance of 1e-6 eV an atom, which is looser than the default. Each energy had the default, and the program's search for lower electronic states. In a magnetic slab that search keeps the order of the slab's moments.", "r²SCAN+rVV10": "Converged in the same way at its own lattice constant (-1.5%), with a cutoff of 510 eV. Its points began at RPBE's, and it had no search of its own for other sites or paths.", "search": "The learned potential PET-OMat-S v1.0.0, corrected to this case's 29 RPBE points, proposed the structures. From 17 unlike places it found 6 sites and traced 6 paths between sites, and 3 exchanges with one surface atom, of which DFT followed the lowest if it came within about 0.6 eV of the hops. Every energy here is DFT's, but which sites a saddle joins, and the stability of each point in other directions, rest on that corrected potential.", "left_out": "The energies have no zero-point or thermal part, and no spin–orbit coupling. The cell is neutral, and the surface has no defects but those named."}, "known_errors": ["Against 5 measured barriers along steps, r²SCAN+rVV10's median error is 35% (0.27 eV), and against 10 measured Ehrlich–Schwoebel barriers it is 0.15 eV (120% of their mean size), with 0.68 eV the worst. PBEsol's are 39% and 136%, and RPBE's 30% and 98%. Always guessing the median measured value would err by 18% and 0.05 eV (44%), so both miss our marks. It was noticed afterwards that one measured descent probably counts from a trap at the step's brink. Counted so, r²SCAN+rVV10's median error falls to 0.10 eV (85%), which still misses. Real steps have kinks, at which descent can be easier. On flat faces, mostly of metals, r²SCAN+rVV10's barriers have a median error of 26% against 87 measurements, which misses our mark of 20%.", "Against 26 measured adsorption energies of metal atoms, nearly all on metals, r²SCAN+rVV10's median error is 26% (0.53 eV; always guessing the measured median gives 15%), and it binds too strongly in 21. That misses our mark of 10%.", "A harder search from other starts, begun on another potential, was made for 7 random cases of this sort (1 slower one had not ended, and may do worse). It changed none of 27 barriers by over 0.03 eV, and 1 more had a value in only one of the searches. Rearranged structures are only met by chance, and it met one over 0.1 eV below the usual search's lowest in none of those cases.", "In 4 random cases at steps, one more layer with a finer k-mesh and more vacuum changed barriers by a mean of 0.02 eV (4% of their mean size) and at most 0.05 eV, and adsorption energies by a mean of 0.01 eV (1% or less of their mean size) and at most 0.01 eV. It changed one case's Ehrlich–Schwoebel barriers by more, from +0.09 to -0.06 eV by a hop, and from -0.07 to -0.16 by exchange. Wider terraces weren't tried. "], "meanings": "An adsorption energy is from the clean slab and the free atom, and is negative where the atom binds. The terrace's hop runs along the step, between the first and second rows behind the edge's own. A barrier for descending counts from the lowest site at the brink, or from the terrace's if the brink has none. An Ehrlich–Schwoebel barrier is the descent's saddle less that of the terrace's hop. In an exchange the adatom takes the place of an atom of the edge, and pushes it out to the step's foot. Exchange on the terrace and along the foot isn't covered, though on some (100) faces it is the terrace's easier move.", "energies_eV": {"barrier for hopping on the terrace": {"RPBE": 0.102, "r²SCAN+rVV10": 0.072}, "barrier for hopping along the step's foot": {"RPBE": 0.22, "r²SCAN+rVV10": 0.369}, "barrier for descending by a hop": {"RPBE": 0.854, "r²SCAN+rVV10": 1.007}, "Ehrlich–Schwoebel barrier, by a hop": {"RPBE": 0.818, "r²SCAN+rVV10": 1.074}, "barrier for descending by exchange": {"RPBE": 0.333, "r²SCAN+rVV10": 0.348}, "Ehrlich–Schwoebel barrier, by exchange": {"RPBE": 0.297, "r²SCAN+rVV10": 0.416}, "energy at the step's foot, from the terrace": {"RPBE": -0.431, "r²SCAN+rVV10": -0.577}, "adsorption energy at the step's foot": {"RPBE": -3.986, "r²SCAN+rVV10": -4.902}}, "rates_per_second": {"about": "At 25, 100, 250 and 400 °C, for crossing one copy of that saddle from the site that its barrier counts from, by transition-state theory with no tunnelling or recrossing. Every method takes RPBE's prefactors, which treat the adatom alone, on a held slab, as a quantum harmonic oscillator. The prefactors haven't been checked against measurements, and an error of 0.1 eV in a barrier changes a rate 49-fold at 25 °C and 5.6-fold at 400 °C.", "hopping on the terrace": {"prefactor": "2.4e12, 2.4e12, 2.4e12, 2.4e12 (from vibrations of 3.1, 3.2 and 6.8 THz at the site, and 4.2 and 6.8 THz across the saddle)", "RPBE": "4.5e10, 1.0e11, 2.5e11, 4.1e11", "r²SCAN+rVV10": "1.4e11, 2.5e11, 4.8e11, 6.9e11"}, "hopping along the step's foot": {"prefactor": "2.2e12, 2.2e12, 2.2e12, 2.2e12 (from vibrations of 2.8, 4.5 and 6.0 THz at the site, and 5.7 and 5.9 THz across the saddle)", "RPBE": "4.3e8, 2.4e9, 1.7e10, 5.1e10", "r²SCAN+rVV10": "1.3e6, 2.3e7, 6.3e8, 3.9e9"}, "descending by a hop": {"prefactor": "3.0e12, 3.0e12, 3.0e12, 3.0e12 (from vibrations of 3.0, 3.3 and 6.8 THz at the site, and 3.6 and 6.2 THz across the saddle)", "RPBE": "1.1e-2, 8.8e0, 1.8e4, 1.2e6", "r²SCAN+rVV10": "2.9e-5, 7.6e-2, 6.0e2, 8.6e4"}, "descending by exchange": {"prefactor": "2.4e12, 2.4e12, 2.4e12, 2.4e12 (assumed to be that for hopping on the terrace, so these rates may be tenfold off or more)", "RPBE": "5.6e6, 7.6e7, 1.5e9, 7.6e9", "r²SCAN+rVV10": "3.1e6, 4.8e7, 1.1e9, 5.9e9"}}, "sites_and_saddles_in_RPBE": {"terrace site": {"nearest_neighbours_A": "3 Co at 2.31", "distance_beyond_the_edge's_row_A": -3.57, "height_over_the_edge's_row_A": 1.82, "most_displaced_atom_of_the_slab": "Co, by 0.05 Å", "adatom's_Bader_charge_e": 0.25, "adatom's_Hirshfeld_moment_muB_along_the_top_layer's": 3.25, "change_in_the_work_function_eV": -0.37, "atoms_around_the_adatom_A": "Fe 0.00 0.00 0.00; Co 0.00 1.78 -1.47; Co -1.30 -0.42 -1.87; Co 1.30 -0.42 -1.87; Co 0.00 -2.51 -2.21; Co -2.50 1.72 -1.46; Co 2.50 1.72 -1.46; Co 0.00 0.68 -3.69"}, "saddle on the terrace": {"energy_over_the_terrace_site_eV": 0.102, "nearest_neighbours_A": "2 Co at 2.26, 1 Co at 2.63", "distance_beyond_the_edge's_row_A": -3.15, "height_over_the_edge's_row_A": 1.83, "most_displaced_atom_of_the_slab": "Co, by 0.12 Å", "adatom's_Bader_charge_e": 0.24, "adatom's_Hirshfeld_moment_muB_along_the_top_layer's": 3.25, "change_in_the_work_function_eV": -0.38, "adatom's_rough_share_of_the_motion_along_the_path": 0.96, "atoms_around_the_adatom_A": "Fe 0.00 0.00 0.00; Co 0.76 1.41 -1.59; Co -0.59 -0.86 -2.00; Co -1.76 1.28 -1.48; Co 1.92 -0.79 -1.86; Co -0.55 3.42 -1.25; Co -3.08 -0.80 -1.93; Co 0.70 -2.93 -2.31; Co 3.23 1.33 -1.56; Co 0.71 0.27 -3.78; Co -1.83 -2.94 -2.33; Co 1.98 3.46 -1.26"}, "site at the brink": {"energy_over_the_terrace_site_eV": 0.066, "nearest_neighbours_A": "2 Co at 2.31, 1 Co at 2.32", "distance_beyond_the_edge's_row_A": -1.39, "height_over_the_edge's_row_A": 1.82, "most_displaced_atom_of_the_slab": "Co, by 0.06 Å", "adatom's_Bader_charge_e": 0.22, "adatom's_Hirshfeld_moment_muB_along_the_top_layer's": 3.23, "change_in_the_work_function_eV": -0.34, "atoms_around_the_adatom_A": "Fe 0.00 0.00 0.00; Co -1.31 -0.43 -1.86; Co 1.31 -0.43 -1.86; Co 0.00 1.73 -1.54; Co 0.00 -2.52 -2.21; Co -2.50 1.67 -1.53; Co 2.50 1.67 -1.52; Co 0.00 0.69 -3.68"}, "saddle of the descent by a hop": {"energy_over_the_terrace_site_eV": 0.92, "nearest_neighbours_A": "2 Co at 2.24", "distance_beyond_the_edge's_row_A": 1.01, "height_over_the_edge's_row_A": 1.51, "most_displaced_atom_of_the_slab": "Co, by 0.08 Å", "adatom's_Bader_charge_e": 0.21, "adatom's_Hirshfeld_moment_muB_along_the_top_layer's": 3.39, "change_in_the_work_function_eV": -0.27, "adatom's_rough_share_of_the_motion_along_the_path": 0.97, "atoms_around_the_adatom_A": "Fe 0.00 0.00 0.00; Co 1.33 -0.72 -1.65; Co -1.34 -0.72 -1.65; Co 0.00 0.43 -3.36; Co 0.00 -2.79 -1.95; Co 3.78 -0.73 -1.64; Co -3.78 -0.73 -1.64; Co 1.26 2.57 -3.07; Co -1.26 2.57 -3.07"}, "saddle of the descent by exchange": {"energy_over_the_terrace_site_eV": 0.399, "nearest_neighbours_A": "1 Co at 2.28, 1 Co at 2.33, 1 Co at 2.34", "distance_beyond_the_edge's_row_A": -0.85, "height_over_the_edge's_row_A": 1.54, "most_displaced_atom_of_the_slab": "Co, by 0.76 Å", "adatom's_Bader_charge_e": 0.18, "adatom's_Hirshfeld_moment_muB_along_the_top_layer's": 3.18, "change_in_the_work_function_eV": -0.26, "adatom's_rough_share_of_the_motion_along_the_path": 0.27, "atoms_around_the_adatom_A": "Fe 0.00 0.00 0.00; Co -0.01 1.86 -1.31; Co 1.27 -1.02 -1.66; Co -1.29 -1.02 -1.66; Co 2.42 1.08 -1.35; Co -2.44 1.08 -1.35; Co -0.01 0.15 -3.45; Co -0.01 -3.12 -2.06; Co 1.30 2.28 -3.20; Co -1.32 2.28 -3.21"}, "site at the step's foot": {"energy_over_the_terrace_site_eV": -0.431, "nearest_neighbours_A": "1 Co at 2.34, 1 Co at 2.43, 1 Co at 2.44, 2 Co at 2.50", "distance_beyond_the_edge's_row_A": 2.16, "height_over_the_edge's_row_A": -0.09, "most_displaced_atom_of_the_slab": "Co, by 0.09 Å", "adatom's_Bader_charge_e": 0.23, "adatom's_Hirshfeld_moment_muB_along_the_top_layer's": 3.12, "change_in_the_work_function_eV": -0.1, "atoms_around_the_adatom_A": "Fe 0.00 0.00 0.00; Co -0.01 -1.00 -2.11; Co 1.27 1.19 -1.70; Co -1.28 1.19 -1.70; Co 1.26 -2.14 -0.26; Co -1.27 -2.14 -0.26; Co 2.50 -0.95 -1.98; Co -2.52 -0.95 -1.98; Co -0.01 3.29 -1.34; Co 1.26 0.08 -3.94; Co -1.27 0.08 -3.94; Co 1.25 -3.14 -2.43; Co -1.26 -3.14 -2.43; Co -0.01 2.22 -3.56"}, "saddle along the step's foot": {"energy_over_the_terrace_site_eV": -0.212, "nearest_neighbours_A": "2 Co at 2.26, 2 Co at 2.51", "distance_beyond_the_edge's_row_A": 2.1, "height_over_the_edge's_row_A": -0.07, "most_displaced_atom_of_the_slab": "Co, by 0.18 Å", "adatom's_Bader_charge_e": 0.28, "adatom's_Hirshfeld_moment_muB_along_the_top_layer's": 3.16, "change_in_the_work_function_eV": -0.12, "adatom's_rough_share_of_the_motion_along_the_path": 0.91, "atoms_around_the_adatom_A": "Fe 0.00 0.00 0.00; Co 0.00 1.34 -1.82; Co 0.00 -2.25 -0.24; Co -1.25 -0.89 -1.98; Co 1.26 -0.89 -1.98; Co -2.48 -2.07 -0.26; Co 2.49 -2.07 -0.26; Co -2.50 1.23 -1.69; Co 2.50 1.23 -1.69; Co -1.26 3.37 -1.36; Co 1.27 3.37 -1.36; Co 0.00 -3.08 -2.44; Co 0.00 0.13 -3.95"}}, "clean_surface": {"work_function_eV": {"RPBE": 4.58, "r²SCAN+rVV10": 4.95}, "largest_Hirshfeld_moment_of_an_atom_muB": {"RPBE": 1.91, "r²SCAN+rVV10": 1.96}}, "free_atom": {"moment_muB": {"RPBE": 4.0, "r²SCAN+rVV10": 4.0}}, "run_times": ["r²SCAN+rVV10 relaxation of a bulk metal in the DFT code (1 atoms): 13 s on 8 vCPUs (AMD EPYC).", "r²SCAN+rVV10 relaxation of a clean slab (96 atoms): 3,658 s on 16 vCPUs (Intel Xeon).", "RPBE relaxation of a bulk metal in the DFT code (1 atoms): 6 s on 8 vCPUs (AMD EPYC).", "RPBE relaxation of a clean slab, 2 runs (96 atoms): 119 to 541 s each on 16 vCPUs (Intel Xeon).", "search for sites and paths on the learned potential PET-OMat-S v1.0.0 (97 atoms): 218 s on 8 vCPUs (AMD EPYC).", "RPBE single points that steer the search in the DFT code, 7 runs (97 atoms): 13 to 18 s each on one H100.", "search for sites and paths on the learned potential PET-OMat-S v1.0.0, corrected to the DFT points so far, 2 runs (97 atoms): 198 to 281 s each on 8 vCPUs (Intel Xeon).", "RPBE points that settle a minimum, and its search for lower states, in the DFT code, 3 runs (97 atoms): 30 to 38 s each on one H100.", "RPBE points that settle a saddle, and its search for lower states, in the DFT code, 4 runs (97 atoms): 38 to 43 s each on one H100.", "RPBE single point of a clean slab, with the search for lower states, in the DFT code (96 atoms): 394 s on 16 vCPUs (AMD EPYC).", "RPBE states of a free atom in the DFT code (1 atoms): 76 s on 8 vCPUs (AMD EPYC).", "RPBE single points for the adatom's vibrations in the DFT code, 6 runs (97 atoms): 33 to 45 s each on one H100.", "r²SCAN+rVV10 single point of a clean slab, with the search for lower states, in the DFT code (96 atoms): 2,078 s on 16 vCPUs (Intel Xeon).", "r²SCAN+rVV10 states of a free atom in the DFT code (1 atoms): 74 s on 8 vCPUs (AMD EPYC).", "r²SCAN+rVV10 points that settle a minimum, and its search for lower states, in the DFT code, 3 runs (97 atoms): 131 to 175 s each on one H100.", "r²SCAN+rVV10 points that settle a saddle, and its search for lower states, in the DFT code, 4 runs (97 atoms): 112 to 230 s each on one H100."]}